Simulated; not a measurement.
{"formula": "C6H8Cu2Mo3N6O10", "space_group": "P-1", "property": "band gap", "method": {"name": "HSE06, without phonons or spin–orbit coupling, but for the values that name the coupling", "program": "dft", "known_error": "In our tests on 25 oxides of early transition metals to which it gave 2 to 4 eV, HSE06 missed the measured gap, mostly an edge of absorption, by 0.4 eV on average, and was usually too wide."}, "notes": ["Coordinates of k are in the reciprocal axes of the conventional cell.", "The remaining notes are on the crystal's structure and ground state.", "r²SCAN binds monovalent Cu in oxides too weakly against divalent Cu and the metal, by about 0.1 eV for each Cu atom in our test against measurement. So it makes Cu₂O unstable against CuO and Cu, though the real one is stable."], "structure": {"cell": {"a": 8.185, "b": 10.329, "c": 10.433, "alpha": 114.14, "beta": 103.36, "gamma": 91.77}, "sites": [["Cu", "2i", 0.087, 0.3855, 0.465], ["Cu", "2i", 0.3282, 0.6096, 0.0967], ["Mo", "2i", 0.0953, 0.9262, 0.5962], ["Mo", "2i", 0.1829, 0.9336, 0.2466], ["Mo", "2i", 0.4302, 0.1637, 0.5568], ["C", "2i", 0.1654, 0.2814, 0.182], ["C", "2i", 0.1886, 0.5087, 0.2802], ["C", "2i", 0.2181, 0.4804, 0.7794], ["C", "2i", 0.3116, 0.2531, 0.9876], ["C", "2i", 0.3414, 0.6144, 0.7106], ["C", "2i", 0.4802, 0.21, 0.043], ["O", "2i", 0.0272, 0.9971, 0.7792], ["O", "2i", 0.0378, 0.8986, 0.4012], ["O", "2i", 0.1052, 0.7481, 0.5711], ["O", "2i", 0.1471, 0.7491, 0.1463], ["O", "2i", 0.21, 0.1497, 0.4567], ["O", "2i", 0.2764, 0.9952, 0.1475], ["O", "2i", 0.3002, 0.0111, 0.6579], ["O", "2i", 0.3818, 0.9478, 0.396], ["O", "2i", 0.4643, 0.747, 0.5126], ["O", "2i", 0.4643, 0.2825, 0.7404], ["N", "2i", 0.1345, 0.3908, 0.2936], ["N", "2i", 0.228, 0.4975, 0.6598], ["N", "2i", 0.2372, 0.3313, 0.1059], ["N", "2i", 0.2519, 0.477, 0.1671], ["N", "2i", 0.3176, 0.5808, 0.9012], ["N", "2i", 0.3952, 0.6663, 0.8553], ["H", "2i", 0.1406, 0.1691, 0.1558], ["H", "2i", 0.1377, 0.3938, 0.7765], ["H", "2i", 0.1832, 0.6171, 0.3542], ["H", "2i", 0.2237, 0.1569, 0.9104], ["H", "2i", 0.3283, 0.3214, 0.9338], ["H", "2i", 0.3824, 0.6635, 0.6473], ["H", "2i", 0.4642, 0.1446, 0.1003], ["H", "2i", 0.4697, 0.8512, 0.0491]], "relaxed_in": "r²SCAN+rVV10", "starting_structure": "a measured one from the Crystallography Open Database"}, "values": {"band_gap_eV": 2.71, "gap_type": "direct", "valence_top_at": "zone-boundary point k = (0.5, 0.5, −0.5)", "conduction_bottom_at": "zone-boundary point k = (0.5, 0.5, −0.5)", "least_direct_gap_eV": 2.71, "band_gap_with_spin_orbit_eV": 2.68}, "ground_state": {"method": "r²SCAN+rVV10", "program": "dft", "energy_above_hull_meV_per_atom": 174, "band_gap_eV": 1.59, "magnetic_order": "none"}, "notes_on_the_results": {"notes": ["The conduction bands are as low at the zone-boundary point k = (0.5, 0, 0), to within 0.01 eV.", "The gap with spin–orbit coupling is HSE06's, less the 0.03 eV that the coupling takes from the gap in r²SCAN on this structure."]}, "run_times": {"this_property": ["HSE06 single point with band energies (70 atoms, 12 k-points, bands at 6 k-points): 59 s on 32 vCPUs (AMD EPYC).", "r²SCAN single point, 2 runs (70 atoms): 12 s (18 k-points) and 37 s (60 k-points) on 16 vCPUs (AMD EPYC).", "r²SCAN single point with band energies, 2 runs (70 atoms, 18 k-points): 21 s (bands at 23 k-points) and 44 s (bands at 69 k-points) on 16 vCPUs (AMD EPYC).", "r²SCAN+SOC single point with band energies (70 atoms, 18 k-points, with a search for the band edges over many further k-points): 72 s on 16 vCPUs (AMD EPYC).", "Together these used 81 vCPU-minutes.", "Of these, the runs added for a study of the band edges with spin–orbit coupling (methods run: r²SCAN, r²SCAN+SOC) used 50 vCPU-minutes.", "A calculation may also rest on runs that weren't added for it."]}}